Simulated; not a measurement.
{"formula": "La2PdZn3", "space_group": "Pmm2", "property": "orbital make-up of the electronic states", "method": {"name": "r²SCAN, with Löwdin's projections of the states", "program": "our DFT code", "known_error": "In our tests on 61 crystals, our DFT code and VASP agreed within 0.05 eV on a centre and 1 point on a share nine times in ten, but another choice of orbitals often changes a share by 10 to 60% of itself, and typically moves a centre by 0.1 eV, or by 0.3 for an early metal's d and 0.7 for a metal's p."}, "notes": ["Our DFT code projects the states on free atoms' orbitals, made orthogonal by Löwdin's method, and our own script averages over energy, so counts and shares are approximate.", "A shell's centre is the mean energy of the middle 80% of its filled states, over all its element's atoms, and its marks are the means around their 10% and 90% points. Its count includes its share of the bonds, so a formally empty shell has one too.", "In our tests against measurement (in arXiv:1505.05245 and arXiv:2007.11150), r²SCAN put the d states of Zn and Cd 1.6 to 3.2 eV too high.", "Energies are from the Fermi level, and states are counted down to −12 eV, or −17 for La 5d and Zn 3d. A shell may have gaps between its marks, so its centre is a mean and needn't be a level. Weight in a distant band can pull a mark far out, and the centre too.", "Densities of states are of both spins, and are converged to about 5%, except beside narrow peaks and in dips. Those at the Fermi level are averaged over about 0.1 eV, so beside a steep edge they take in its tail.", "The rest of the states lies in shells that aren't named, such as most elements' outer s, or in no orbital, as between the atoms. Most metals' empty p shells aren't projected on, so their neighbours' counts and shares take in part of that weight.", "The d shell of La is wide enough to take in part of the neighbours' states, so its weight in the filled states and at the Fermi level can be too high.", "The f shell of La is empty in the free atom, so its count is mixed in from other states, and its weight in the filled states and at the Fermi level depends much on the projection."], "structure": {"cell": {"a": 3.861, "b": 4.508, "c": 7.834}, "sites": [["La", "1a", 0, 0, 0], ["La", "1b", 0, 0.5, 0.4742], ["Pd", "1c", 0.5, 0, 0.323], ["Zn", "1c", 0.5, 0, 0.6613], ["Zn", "1d", 0.5, 0.5, 0.1462], ["Zn", "1d", 0.5, 0.5, 0.8159]], "relaxed_in": "r²SCAN", "starting_structure": "a calculated one from the Alexandria database"}, "values": {"filled_shells": {"La 5d": {"electrons_per_atom": 2.5, "centre_eV": -2.03, "lower_mark_eV": -5.3, "upper_mark_eV": -0.3}, "La 4f": {"electrons_per_atom": 0.2, "centre_eV": -1.48, "lower_mark_eV": -4.5, "upper_mark_eV": -0.2}, "Pd 4d": {"electrons_per_atom": 9.3, "centre_eV": -3.25, "lower_mark_eV": -4.1, "upper_mark_eV": -2.5}, "Zn 3d": {"electrons_per_atom": 9.9, "centre_eV": -7.36, "lower_mark_eV": -7.7, "upper_mark_eV": -7.0}}, "states_at_the_fermi_level_per_eV_per_atom": 0.7, "mean_states_per_eV_per_atom_in_ranges_from_the_fermi_level": {"−1.5 to 0 eV": 0.52, "−0.3 to 0 eV": 0.6, "0 to 0.3 eV": 0.93, "0 to 1.5 eV": 0.78}, "shares_at_the_fermi_level_percent": {"La 5d": 55, "La 4f": 6, "Pd 4d": 3, "Zn 3d": 1, "the rest": 35}, "states_at_the_fermi_level_per_eV_per_atom_of_its_element": {"La 5d": 1.16, "La 4f": 0.13, "Pd 4d": 0.11, "Zn 3d": 0.009}}, "ground_state": {"method": "r²SCAN", "program": "our DFT code", "energy_above_hull_meV_per_atom": 20, "magnetic_order": "none"}, "notes_on_the_results": {"notes": ["Within 1.5 eV of the Fermi level the density of states, per eV and atom and averaged over about 0.1 eV, is highest (0.96) at +0.50 eV. Within 1.5 eV of the Fermi level it is lowest (0.25) at −1.30 eV."]}, "run_times": {"this_property": ["Our DFT code, r²SCAN single point with density of states (6 atoms, 360 k-points, 2,295-point k-mesh for the density of states): 32 s on 16 vCPUs (AMD EPYC)."]}}